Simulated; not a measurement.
{"formula": "Eu3In2P4", "space_group": "Pnnm", "property": "relaxed structure and ground state", "method": {"name": "r²SCAN", "program": "dft", "in_general": "The crystal is relaxed with density functional theory in a plane-wave PAW code, using r²SCAN, a meta-GGA functional, with spin. DFT starts from a learned potential's guess (PET-MAD or PET-OMat) where that lies near the starting structure, and from the starting structure too where the guess goes far. A few collinear magnetic orders are tried wherever a moment survives, and the relaxation keeps the starting symmetry unless such an order lowers it. All this is at 0 K, for perfectly ordered crystals, without zero-point energy, spin–orbit coupling, a Hubbard U or long-range dispersion forces.", "caveats": ["r²SCAN can make the volume of a compound of divalent Eu 5% too small. It also binds trivalent Eu too weakly, by about 0.6 eV for each Eu atom beyond its usual error, in our test against measurement."]}, "notes": ["r²SCAN can make the volume of a compound of divalent Eu 5% too small. It also binds trivalent Eu too weakly, by about 0.6 eV for each Eu atom beyond its usual error, in our test against measurement."], "values": {"volume_Å3_per_atom": 25.28, "density_g_per_cm3": 5.91, "formation_energy_eV_per_atom": -1.046, "cohesive_energy_eV_per_atom": 3.81, "band_gap_eV": 0.0, "magnetic_order": "ferromagnetic", "net_spin_moment_μB_per_formula_unit": 20.97, "largest_atomic_spin_moment_μB": 6.82}, "structure": {"cell": {"a": 6.635, "b": 16.012, "c": 4.283}, "sites": [["Eu", "2a", 0, 0, 0], ["Eu", "4g", 0.2921, 0.1978, 0], ["In", "4g", 0.1402, 0.412, 0], ["P", "4g", 0.2342, 0.8307, 0], ["P", "4g", 0.2459, 0.5691, 0]], "relaxed_in": "r²SCAN", "starting_structure": "a measured one from the Crystallography Open Database", "before_relaxation": {"space_group": "Pnnm", "cell": {"a": 6.699, "b": 16.097, "c": 4.271}, "sites": [["Eu", "2a", 0, 0, 0], ["Eu", "4g", 0.2901, 0.1985, 0], ["In", "4g", 0.1376, 0.4138, 0], ["P", "4g", 0.2395, 0.8324, 0], ["P", "4g", 0.2425, 0.5687, 0]]}}, "measured": ["Measured at 90 K: a = 6.699 Å, b = 16.097 Å and c = 4.271 Å (Jiang et al., Inorganic Chemistry, 2005; COD 4309280). The relaxed volume is 1.2% smaller. In the measured cell, the relaxed fractional coordinates put every atom within 0.05 Å of its measured place."], "notes_on_the_results": {"notes": ["Relaxed Eu₃In₂P₄: space group Pnnm, 18 atoms in the primitive cell, 25.28 Å³ per atom, 5.91 g/cm³", "Neighbours: Eu1 has 6 P (4 at 2.94 and 2 at 3.13 Å), 4 In at 3.50 Å and 2 Eu at 3.71 Å [EuP₆ octahedron, angles 87 to 93°]. Eu2 has 6 P at 2.98 to 3.52 Å, 3 In (1 at 3.58 and 2 at 3.61 Å) and 1 Eu at 3.71 Å [EuP₆ octahedron, uneven bonds, angles 80 to 99°]. In has 4 P (1 at 2.58, 1 at 2.61 and 2 at 2.64 Å), 1 In at 3.38 Å and 5 Eu (2 at 3.50, 1 at 3.58 and 2 at 3.61 Å) [InP₄ tetrahedron, angles 99 to 113°]. P1 has 2 In at 2.64 Å (108° apart) and 5 Eu at 3.02 to 3.52 Å. P2 has 2 In at 2.58 and 2.61 Å (81° apart) and 4 Eu (2 at 2.94 and 2 at 2.98 Å).", "Formation energy: −1.046 eV per atom, from distorted bcc Eu (space group Cmme, antiferromagnetic in r²SCAN), tetragonal In (space group I4/mmm) and black P (space group Cmce; measured enthalpies usually start from red P or else from white P, which lies higher).", "Magnetism: ferromagnetic, with a net moment of 20.97 μB per formula unit (μ₀M = 1.074 T). The moments within atomic spheres, whose radii are about 0.4 of each atom's shortest bond and so grow with it, are Eu1 6.75, Eu2 6.82, P1 −0.03, P2 −0.05 μB.", "This is the lowest state found from ten collinear starts. On the structure relaxed from parallel spins, rougher runs with fewer k-points give the states these energies in meV per Eu, by the share of pairs that are opposed: parallel, 0; half of Eu1–Eu2 at 3.71 Å, none of Eu1–Eu1 at 4.28 Å, none of Eu2–Eu2 at 4.29 Å and half of Eu1–Eu2 at 5.67 Å, +9.0; none of Eu1–Eu2 at 3.71 Å, none of Eu1–Eu1 at 4.28 Å, 2/3 of Eu2–Eu2 at 4.29 Å and none of Eu1–Eu2 at 5.67 Å, +10.5; all of Eu1–Eu2 at 3.71 Å, none of Eu1–Eu1 at 4.28 Å, none of Eu2–Eu2 at 4.29 Å and all of Eu1–Eu2 at 5.67 Å, +16.5. With the full k-points, and relaxed only where that promised a gain, the best other state lies 8.9 meV per Eu higher. The list leaves out further states, from +16.2 up.", "Band gap (r²SCAN): none, as the valence and conduction bands overlap, by at least 0.09 eV. The density of states at the Fermi level, averaged over about 0.1 eV, is 0.13 per eV per atom. Its spin polarisation is 72%, in favour of the majority spin. It isn't a half-metal: the minority spin has a gap of 1.19 eV, but the Fermi level lies 0.06 eV above it. But r²SCAN puts europium's filled 4f states too high, which often closes a gap, and makes what is said of the two spins unreliable. The electrons here nearly fill whole bands, so the real crystal may well be a semiconductor."], "on_the_method": {"caveats": ["The density of states at the Fermi level, averaged over about 0.1 eV, is 0.13 per eV per atom. Its spin polarisation is 72%, in favour of the majority spin. It isn't a half-metal: the minority spin has a gap of 1.19 eV, but the Fermi level lies 0.06 eV above it. But r²SCAN puts europium's filled 4f states too high, which often closes a gap, and makes what is said of the two spins unreliable."]}}, "run_times": {"this_calculation": ["r²SCAN single point (18 atoms, 24 k-points, spin-polarised): 21 s on 4 vCPUs (AMD EPYC).", "r²SCAN single point, 15 runs (spin-polarised): from 11 s (18 atoms, 80 k-points, light settings) to 91 s (72 atoms, 32 k-points, light settings) on 16 vCPUs (AMD EPYC), summing to 6.7 min.", "r²SCAN relaxation (18 atoms, 84 k-points, spin-polarised, 5 steps): 49 s on 16 vCPUs (AMD EPYC).", "r²SCAN single point with band energies, 3 runs (18 atoms, 192 k-points, spin-polarised): from 54 s (bands at 22 k-points) to 2.0 min (bands at 126 k-points) on 16 vCPUs (Intel Xeon), summing to 3.9 min.", "Together these used 3.1 vCPU-hours."]}}